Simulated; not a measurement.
{"formula": "KSiH3", "space_group": "Pnma", "property": "spin–orbit splittings at the band edges", "method": {"name": "r²SCAN with spin–orbit coupling", "program": "dft", "known_error": "In our tests on 11 semiconductors with no atom heavier than tellurium, r²SCAN's split-off energies were typically 5% under the measured ones (in Carrier and Wei, arXiv:cond-mat/0403409), while its gaps are usually too narrow, and its spin splittings have had only one test against measurement (Sakano et al., arXiv:1205.3005)."}, "notes": ["The bands, and so the gap, were made self-consistent with spin–orbit coupling, with no atom moved.", "The crystal has an inversion, which with time reversal keeps every level twofold, so no band's spins are split.", "The remaining notes are on the crystal's structure and ground state.", "The gap in r²SCAN is typically 20 to 30% too narrow, by our tests."], "structure": {"cell": {"a": 8.761, "b": 5.343, "c": 6.832}, "sites": [["K", "4c", 0.188, 0.25, 0.1529], ["Si", "4c", 0.0463, 0.25, 0.6533], ["H", "4c", 0.3745, 0.25, 0.8051], ["H", "8d", 0.0794, 0.0408, 0.8033]], "relaxed_in": "r²SCAN", "starting_structure": "a measured one from the Crystallography Open Database"}, "values": {"r²SCAN_gap_without_the_coupling_eV": 2.7, "r²SCAN_gap_with_the_coupling_eV": 2.7, "valence_top_at": "Γ", "conduction_bottom_at": "Γ", "valence_spin_splitting_meV": 0, "valence_spin_splitting_coefficient_α_eV_Å": 0, "conduction_spin_splitting_meV": 0, "conduction_spin_splitting_coefficient_α_eV_Å": 0}, "ground_state": {"method": "r²SCAN", "program": "dft", "energy_above_hull_meV_per_atom": 40, "magnetic_order": "none"}, "notes_on_the_results": {"notes": ["Without the coupling, neither edge is a threefold level that lies clear of the other bands, so no split-off energy is given."]}, "run_times": {"this_property": ["r²SCAN+SOC single point with band energies (20 atoms, 36 k-points, with a search for the band edges over many further k-points): 8 s on 16 vCPUs (AMD EPYC)."]}}